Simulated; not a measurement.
{"material": "amorphous Si₃₁Ge₇Te₆₂", "family": "selector and phase-change alloys", "design": {"base": "Te", "second": "Si", "second_percent": 31, "third": "Ge", "third_percent": 7, "fourth": null, "fourth_percent": 0}, "nominal_atomic_percent": {"Ge": 7.0, "Si": 31.0, "Te": 62.0}, "method": "One cell of this glass, which learned potentials quenched from the melt and DFT then relaxed. One cell's values scatter about the glass's. The melts were cooled under a load, which was chosen to bring six trial glasses near their measured densities. So fast a quench leaves more disorder than a real glass has, and the composition may really crystallise or unmix. VASP then calculated the cells in r²SCAN+rVV10 at one k-point, without spin. A cell counts as relaxed if no force is over 0.15 eV/Å. A learned potential proposes how the ions follow a strain or a field, and directions in which it slides are pinned. That can leave one cell's modulus a fifth too high. The moduli are Voigt's averages, an upper bound. Neighbours are counted within 0.4 Å of the sum of their covalent radii but not across four-membered rings, and their means are over the atoms. The mean bond length averages each kind of bond's median. The formation energy is from the elements' crystals and molecules, whose runs had their own cutoff and k-meshes, with no correction. The electrons' responses are plain r²SCAN's. The spectrum is of independent electrons on a finer mesh, with the empty bands raised by HSE06's shift. Tauc's line is fitted where α is 100,000 to 400,000 per cm. The index is at 1550 nm, from that spectrum alone. The index leaves out the defects' absorption, below the Tauc gap or under 0.25 eV in r²SCAN. A nearly gapless cell's index can be a fifth from the others'.", "check_against_measurements": {"summary": "Against measurements on chalcogenide films and glasses, this method's mean error, and its root-mean-square error in a change, were: density 3% low and 4% (32 cases, and 1 with no value); Young's modulus 14% low and 20% (32 cases); index 7% high and 11% (18 cases); dielectric constant κ 4% high and 24% (8 cases, and 2 with no value); Tauc gap 22% low and 29% (27 cases). Over amorphous materials of all sorts, they were 1% high and 2% for 50 bond lengths, and 1% high and 13% for 53 coordination numbers. Between like materials the Tauc gap did no better than predicting no change. There were too few cases to judge dielectric constant κ. No formation energy or thermal conductivity was compared.", "properties": {"density": {"bar": "met", "least_change_taken_as_resolved": "10%"}, "Young's modulus": {"bar": "missed, with an error in a change of 20%, against a bar of 13% and 44% for predicting no change", "least_change_taken_as_resolved": "22%"}, "refractive index": {"bar": "missed, with an error in a change of 11%, against a bar of 3.5% and 22% for predicting no change", "least_change_taken_as_resolved": "13%"}, "mean bond length": {"bar": "missed, with an error in a change of 2.7% among films, against a bar of 2% and 22% for predicting no change", "least_change_taken_as_resolved": "4%"}, "mean coordination number": {"bar": "missed, with an error in a change of 13% (15% among films), against a bar of 10% and 69% for predicting no change", "least_change_taken_as_resolved": "17%"}}, "failed": {"Tauc gap, between like materials": "an error in a change of 29%, against a bar of 9% and 24% for predicting no change"}}, "atoms_in_the_cell": {"Ge": 7, "Si": 31, "Te": 62}, "density_g_per_cm3": 4.478, "youngs_modulus_gpa": 18.151, "mean_coordination": 2.76, "mean_bond_length_angstrom": 2.561, "formation_energy_ev_per_atom": 0.024, "refractive_index": 3.101, "tauc_gap_ev": 1.109, "bulk_modulus_gpa": 14.719, "shear_modulus_gpa": 7.011, "hse06_gap_between_levels_at_gamma_ev": 1.11, "failures": ["It gave no response to a field. The electrons didn't reach self-consistency."], "structure_from_the_learned_potential": {"cubic_cell_side_angstrom": 15.032, "positions_angstrom": {"Ge": [[2.827, 12.422, 7.009], [6.672, 10.104, 6.341], [1.679, 1.554, 7.263], [6.777, 3.901, 10.48], [10.465, 1.909, 9.663], [0.958, 2.542, 10.983], [12.295, 8.935, 9.446]], "Si": [[12.11, 1.789, 2.983], [6.95, 12.18, 14.558], [10.644, 11.889, 12.231], [4.282, 3.843, 6.442], [7.103, 10.592, 12.788], [4.011, 4.918, 15.017], [5.268, 7.683, 14.265], [14.797, 8.122, 2.317], [12.55, 10.332, 0.315], [9.374, 0.98, 13.072], [10.956, 3.883, 11.053], [14.968, 8.286, 7.113], [5.378, 3.197, 14.244], [3.462, 8.788, 7.65], [12.868, 4.976, 1.812], [0.944, 11.708, 0.89], [1.895, 1.976, 14.425], [12.775, 5.385, 10.661], [8.551, 0.553, 6.8], [13.83, 8.336, 0.15], [1.973, 9.68, 0.127], [13.917, 14.601, 8.739], [4.252, 9.786, 14.504], [13.921, 9.908, 3.608], [7.655, 0.304, 14.64], [10.522, 14.273, 6.873], [10.675, 4.982, 2.673], [12.341, 15.003, 5.491], [6.409, 6.537, 7.483], [4.668, 7.425, 6.226], [5.499, 0.153, 5.637]], "Te": [[0.519, 8.654, 13.375], [3.763, 2.012, 12.702], [14.245, 2.056, 8.881], [2.239, 0.536, 1.414], [13.036, 2.402, 5.267], [5.627, 10.937, 1.262], [9.825, 2.631, 2.346], [11.374, 14.363, 9.344], [9.087, 5.328, 10.144], [10.515, 5.7, 5.077], [2.697, 13.262, 0.021], [11.969, 14.305, 3.102], [9.389, 6.738, 1.461], [2.702, 14.558, 8.931], [14.959, 1.222, 13.12], [0.053, 5.043, 11.5], [4.372, 13.103, 4.826], [14.241, 13.624, 6.451], [5.632, 6.641, 9.884], [6.335, 0.12, 8.031], [0.022, 5.732, 7.206], [6.362, 1.865, 1.128], [6.772, 4.267, 6.468], [9.789, 2.673, 7.306], [5.925, 14.09, 13.26], [8.633, 13.413, 0.951], [7.534, 8.13, 13.258], [8.521, 11.487, 10.874], [12.598, 6.198, 14.655], [0.57, 11.84, 3.403], [5.505, 6.391, 1.394], [2.259, 8.121, 2.085], [11.64, 10.388, 2.657], [7.739, 12.186, 5.264], [13.619, 2.651, 1.19], [10.388, 10.186, 14.078], [3.085, 5.751, 5.245], [14.362, 5.977, 3.544], [10.317, 11.815, 6.346], [3.269, 3.255, 8.652], [2.718, 7.459, 9.616], [3.836, 1.909, 4.865], [0.044, 9.113, 9.465], [7.674, 0.698, 4.441], [11.255, 14.275, 13.033], [12.984, 9.251, 5.901], [8.306, 8.234, 7.334], [12.446, 5.734, 8.135], [8.239, 1.059, 10.807], [4.857, 10.851, 8.239], [1.814, 4.083, 0.884], [12.665, 11.353, 10.82], [8.593, 7.458, 4.098], [11.876, 7.525, 11.668], [10.963, 2.965, 13.404], [7.277, 4.313, 13.097], [4.62, 10.765, 12.191], [5.371, 8.992, 4.403], [1.782, 9.422, 5.885], [3.64, 6.295, 12.944], [0.436, 13.235, 10.152], [13.904, 12.324, 14.638]]}}, "structure_relaxed_by_dft": {"cubic_cell_side_angstrom": 15.103, "positions_angstrom": {"Ge": [[2.882, 12.469, 7.203], [6.729, 10.143, 6.437], [1.721, 1.298, 7.272], [6.765, 3.866, 10.492], [10.478, 1.945, 9.591], [0.997, 2.527, 11.016], [12.379, 9.08, 9.575]], "Si": [[12.118, 1.874, 3.015], [7.047, 12.216, 14.576], [10.694, 11.911, 12.368], [4.347, 3.825, 6.419], [7.162, 10.622, 12.828], [4.001, 4.922, 15.078], [5.266, 7.752, 14.31], [14.862, 8.158, 2.382], [12.625, 10.419, 0.378], [9.402, 0.961, 13.051], [10.986, 3.862, 11.026], [15.031, 8.284, 7.178], [5.375, 3.221, 14.29], [3.477, 8.784, 7.754], [12.885, 5.05, 1.778], [0.963, 11.751, 0.981], [1.868, 1.982, 14.474], [12.78, 5.398, 10.647], [8.676, 0.594, 6.726], [13.906, 8.428, 0.209], [2.025, 9.753, 0.201], [13.971, 14.562, 8.739], [4.296, 9.858, 14.614], [13.971, 9.922, 3.685], [7.678, 0.325, 14.627], [10.601, 14.344, 6.899], [10.706, 5.155, 2.669], [12.426, 15.043, 5.507], [6.4, 6.574, 7.561], [4.68, 7.466, 6.284], [5.552, 0.25, 5.547]], "Te": [[0.562, 8.727, 13.522], [3.757, 2.033, 12.755], [14.488, 1.931, 8.768], [2.144, 0.633, 1.464], [13.231, 2.329, 5.254], [5.768, 10.97, 1.253], [9.817, 2.787, 2.542], [11.423, 14.439, 9.371], [9.104, 5.319, 10.21], [10.629, 6.051, 5.017], [2.833, 13.313, 0.402], [11.909, 14.458, 3.107], [9.385, 6.853, 1.411], [2.705, 14.532, 9.159], [15.047, 1.175, 13.13], [15.085, 5.038, 11.493], [4.338, 13.22, 4.99], [14.249, 13.549, 6.458], [5.589, 6.611, 9.958], [6.411, 0.385, 7.926], [0.014, 5.731, 7.232], [6.418, 1.888, 1.068], [6.821, 4.292, 6.619], [9.939, 2.731, 7.184], [5.947, 14.111, 13.304], [8.717, 13.522, 0.849], [7.542, 8.159, 13.241], [8.631, 11.458, 10.924], [12.718, 6.303, 14.695], [0.527, 11.872, 3.484], [5.491, 6.431, 1.364], [2.264, 8.169, 2.154], [11.703, 10.464, 2.721], [7.7, 12.306, 5.403], [13.56, 2.7, 1.143], [10.425, 10.235, 14.248], [3.116, 5.776, 5.315], [14.446, 5.964, 3.512], [10.347, 11.906, 6.288], [3.275, 3.111, 8.574], [2.684, 7.445, 9.698], [4.06, 2.083, 4.615], [0.036, 9.094, 9.536], [7.813, 0.455, 4.347], [11.302, 14.343, 13.04], [13.058, 9.316, 5.988], [8.313, 8.252, 7.407], [12.502, 5.677, 8.112], [8.286, 1.054, 10.767], [4.92, 10.828, 8.374], [1.751, 4.142, 0.797], [12.8, 11.358, 11.107], [8.457, 7.514, 4.041], [11.886, 7.539, 11.693], [10.96, 2.956, 13.377], [7.254, 4.341, 13.102], [4.651, 10.873, 12.311], [5.362, 9.089, 4.501], [1.792, 9.494, 6.018], [3.635, 6.323, 13.019], [0.394, 13.204, 10.211], [14.013, 12.418, 14.786]]}}, "run_times": ["melt and quench on a learned NEP in LAMMPS, and an anneal on PET-MAD-S 1.6, 6 runs (100 atoms): 984 to 1,171 s each on 4 vCPUs (AMD EPYC).", "r²SCAN+rVV10 relaxation in VASP, 6 runs (100 atoms): 375 to 989 s each on 16 vCPUs (AMD EPYC, Intel Xeon).", "r²SCAN response to a field in VASP, with no result, 2 runs: 67 to 7,918 s each on 16 vCPUs (AMD EPYC, Intel Xeon).", "r²SCAN+rVV10 elastic constants in VASP, 6 runs (100 atoms): 834 to 1,658 s each on 16 vCPUs (AMD EPYC, Intel Xeon).", "HSE06 levels in VASP, 4 runs (100 atoms): 162 to 227 s each on 16 vCPUs (AMD EPYC, Intel Xeon).", "r²SCAN optical spectrum in VASP, 4 runs (100 atoms): 498 to 1,060 s each on 16 vCPUs (AMD EPYC, Intel Xeon).", "r²SCAN response to a field in VASP, 2 runs (100 atoms): 1,596 to 1,612 s each on 16 vCPUs (Intel Xeon).", "r²SCAN+rVV10 force constants in VASP, 2 runs (100 atoms): 617 to 835 s each on 16 vCPUs (AMD EPYC)."]}